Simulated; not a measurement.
{"material": "amorphous Si₃₀Te₅₀Se₂₀", "nominal_atomic_percent": {"Se": 20.0, "Si": 30.0, "Te": 50.0}, "how_its_cells_were_made": "A learned potential (a NEP) cooled 6 melts of about 100 atoms (starting temperature 1200 K) at 0.7 K/ps, under 0.3 GPa, and another, PET-MAD, annealed them. VASP, in r²SCAN+rVV10 without spin, then relaxed each glass's atoms and volume at 0 K. The melts were cooled under a load, which was chosen to bring six trial glasses near their measured densities. So fast a quench leaves more disorder than a real glass has, and the composition may really crystallise or unmix.", "cell": "Number 4 of 6. One cell's values scatter about the glass's.", "atoms_in_the_cell": {"Se": 20, "Si": 30, "Te": 50}, "structure": {"method": "A learned potential's quench, last relaxed in r²SCAN+rVV10 by our DFT code.", "cubic_cell_side_angstrom": 15.104, "positions_angstrom": {"Se": [[0.53, 3.84, 12.13], [7.47, 4.99, 3.72], [14.8, 11.48, 8.77], [11.25, 5.45, 1.63], [13.3, 10.87, 12.22], [0.86, 5.09, 4.98], [2.35, 12.24, 13.19], [12.49, 13.72, 6.28], [7.95, 3.66, 10.39], [9.88, 9.46, 11.99], [10.39, 6.37, 10.13], [4.98, 7.84, 5.17], [5.14, 9.53, 13.37], [2.78, 9.84, 1.19], [9.28, 6.16, 14.0], [15.01, 1.31, 9.77], [1.14, 4.83, 8.59], [4.3, 4.72, 10.92], [10.48, 5.19, 6.26], [4.74, 0.2, 5.38]], "Si": [[3.55, 2.54, 10.67], [1.09, 6.01, 0.82], [14.17, 2.13, 11.75], [11.89, 11.67, 5.42], [1.33, 3.08, 10.09], [11.28, 6.86, 14.92], [4.92, 10.1, 0.5], [13.67, 4.96, 4.61], [12.1, 14.48, 4.14], [9.69, 1.14, 6.28], [0.62, 9.37, 8.77], [11.5, 0.99, 13.03], [8.26, 5.78, 9.53], [11.93, 9.24, 13.04], [9.38, 7.25, 12.01], [6.42, 4.5, 11.85], [3.66, 10.88, 10.18], [0.5, 3.65, 6.74], [4.34, 14.55, 10.88], [4.07, 9.59, 6.47], [6.61, 8.91, 3.93], [2.0, 11.79, 0.32], [3.32, 1.96, 5.25], [13.09, 10.48, 9.91], [8.54, 6.11, 5.44], [4.36, 11.4, 12.36], [13.46, 5.27, 2.27], [6.08, 1.25, 3.89], [0.3, 13.23, 2.56], [6.55, 3.3, 4.97]], "Te": [[14.06, 0.25, 2.83], [8.31, 11.03, 0.62], [14.69, 7.46, 2.26], [13.25, 3.02, 6.2], [4.01, 11.55, 4.88], [2.06, 9.03, 10.76], [7.08, 6.67, 7.48], [11.05, 1.44, 8.39], [11.42, 9.34, 0.43], [0.63, 12.19, 4.85], [11.04, 11.75, 9.19], [5.13, 1.19, 9.25], [13.59, 8.08, 9.24], [14.62, 11.64, 0.77], [10.86, 1.62, 4.11], [9.08, 8.25, 4.2], [10.85, 12.47, 3.23], [10.52, 14.08, 11.79], [6.75, 11.22, 4.79], [1.51, 7.07, 13.72], [11.83, 3.04, 11.61], [7.95, 0.37, 14.6], [1.76, 8.53, 6.66], [2.66, 13.13, 9.6], [9.04, 0.24, 9.9], [10.36, 10.31, 6.95], [6.14, 13.16, 11.99], [7.86, 14.66, 3.4], [14.77, 3.87, 0.66], [2.57, 13.88, 1.63], [6.4, 8.29, 1.46], [13.92, 0.37, 13.54], [8.12, 3.0, 6.92], [6.89, 7.11, 11.31], [2.43, 2.1, 2.9], [3.4, 5.87, 1.79], [1.47, 1.3, 6.74], [6.52, 3.62, 14.09], [9.75, 13.43, 0.25], [12.34, 6.92, 5.54], [13.88, 10.2, 4.89], [8.34, 14.14, 6.1], [12.94, 6.9, 12.99], [10.21, 1.82, 15.07], [5.47, 10.11, 8.56], [3.2, 0.95, 12.6], [3.86, 5.44, 14.17], [4.94, 1.8, 1.72], [5.85, 12.35, 1.07], [4.41, 4.07, 6.09]]}}, "density": {"method": "The volume that VASP's r²SCAN+rVV10 gave after the learned potential's quench.", "known_error": "It was about 4% under the measured density in 32 chalcogenide glasses and films.", "g_per_cm3": 4.24}, "thermal_conductivity": {"method": "Calculated by the harmonic theory of Allen and Feldman, in r²SCAN+rVV10 without spin, by our plane-wave PAW DFT code. That relaxed the cell's atoms again at its volume, to 0.003 eV/Å, and found its force constants by perturbation theory, at 300 eV and Γ. They were interpolated to 4×4×4 wavevectors, with the long-ranged forces of the Born charges. A mode's diffusivity sums its couplings to the others by the heat flux, and we gave that sum's delta function a Gaussian's standard deviation of 0.37 meV, which is four spacings of the lower half of the modes. The modes have Bose–Einstein statistics, and the structure is frozen at every temperature. Anharmonicity, the long free paths of sound waves, any electrons' heat and a film's interfaces are left out.", "known_error": "It usually reads low, and it failed its check on changes. For about 35 chalcogenide glasses and films at room temperature, it gave a median of about 0.75 of the measured value, and 0.6 to 1.15 for eight in ten. Most bulk selenides read about 0.7, as did Ge₂Sb₂Te₅, the best-measured film, while one laboratory's films and two Te-rich glasses mostly read high. It followed the changes among bulk Ge–Ga–Se glasses, but among like tellurides it did worse than assuming none. Other temperatures are unchecked, and many such glasses soften or crystallise below 600 K.", "at_300_k_w_per_m_k": 0.129, "along_x_y_and_z_at_300_k_w_per_m_k": [0.151, 0.0954, 0.14], "by_temperature_w_per_m_k": {"100 K": 0.113, "150 K": 0.121, "200 K": 0.125, "250 K": 0.127, "300 K": 0.129, "400 K": 0.131, "500 K": 0.131, "600 K": 0.132}}, "dielectric_response": {"method": "Perturbation theory in r²SCAN+rVV10 by our DFT code, on one shifted k-point, with the ions' part from the harmonic modes at Γ. One soft mode can dominate that part in a cell.", "known_error": "These weren't checked against measurements, and defect levels in a quenched cell's gap can inflate them. In 99 chalcogenide cells the electronic constant was a median 6% above that of a method in VASP, and the static one 9%. In this cell, the program warned that the k-points may be too few for this response.", "electronic_dielectric_constant": 7.61, "static_dielectric_constant": 11.5, "mean_born_charges_e": {"Se": -1.32, "Si": 2.02, "Te": -0.69}}, "run_times": ["r²SCAN+rVV10 relaxation, perturbation theory with a field and Allen–Feldman sums in our DFT code (100 atoms): 1,103 s on 16 vCPUs (AMD EPYC)."]}